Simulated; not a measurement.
{"formula": "AgAuSe4", "space_group": "P2_1/m", "property": "orbital make-up of the electronic states", "method": {"name": "r²SCAN+rVV10, with Löwdin's projections of the states", "program": "our DFT code", "known_error": "In our tests on 61 crystals, our DFT code and VASP agreed within 0.05 eV on a centre and 1 point on a share nine times in ten, but another choice of orbitals often changes a share by 10 to 60% of itself, and typically moves a centre by 0.1 eV, or by 0.3 for an early metal's d and 0.7 for a metal's p."}, "notes": ["Our DFT code projects the states on free atoms' orbitals, made orthogonal by Löwdin's method, and our own script averages over energy, so counts and shares are approximate.", "A shell's centre is the mean energy of the middle 80% of its filled states, over all its element's atoms, and its marks are the means around their 10% and 90% points. Its count includes its share of the bonds, so a formally empty shell has one too.", "Energies are from the Fermi level, and states are counted down to −12 eV, or −17 for Se 4p. A shell may have gaps between its marks, so its centre is a mean and needn't be a level. Weight in a distant band can pull a mark far out, and the centre too.", "Densities of states are of both spins, and are converged to about 5%, except beside narrow peaks and in dips. Those at the Fermi level are averaged over about 0.1 eV, so beside a steep edge they take in its tail.", "The rest of the states lies in shells that aren't named, such as most elements' outer s, or in no orbital, as between the atoms. Most metals' empty p shells aren't projected on, so their neighbours' counts and shares take in part of that weight.", "These states are calculated without spin–orbit coupling, which would split Au 5d and Se 4p.", "The remaining notes are on the crystal's structure and ground state.", "The ground state's two gaps alone don't show whether spin–orbit coupling has inverted the bands.", "r²SCAN+rVV10 puts Cu's and Ag's filled d levels too high, so such a compound's gap is typically 0.6 to 1.1 eV too narrow, and can close."], "values": {"filled_shells": {"Ag 4d": {"electrons_per_atom": 9.8, "centre_eV": -4.06, "lower_mark_eV": -5.2, "upper_mark_eV": -2.6}, "Au 5d": {"electrons_per_atom": 9.3, "centre_eV": -5.06, "lower_mark_eV": -6.6, "upper_mark_eV": -3.3}, "Se 4p": {"electrons_per_atom": 4.3, "centre_eV": -3.71, "lower_mark_eV": -6.9, "upper_mark_eV": -1.1}}, "states_at_the_fermi_level_per_eV_per_atom": 0.01, "mean_states_per_eV_per_atom_in_ranges_from_the_fermi_level": {"−1.5 to 0 eV": 0.43, "−0.3 to 0 eV": 0.025, "0 to 0.3 eV": 0.021, "0 to 1.5 eV": 0.28}, "shares_at_the_fermi_level_percent": {"Se 4p": 75, "Ag 4d": 9, "Au 5d": 8, "the rest": 8}, "states_at_the_fermi_level_per_eV_per_atom_of_its_element": {"Ag 4d": 0.005, "Au 5d": 0.005, "Se 4p": 0.011}}, "structure": {"cell": {"a": 4.312, "b": 7.682, "c": 8.458, "beta": 93.61}, "sites": [["Ag", "2e", 0.4818, 0.25, 0.6525], ["Au", "2a", 0, 0, 0], ["Se", "2e", 0.3473, 0.25, 0.9485], ["Se", "2e", 0.403, 0.25, 0.3466], ["Se", "4f", 0.0609, 0.007, 0.2954]], "relaxed_in": "r²SCAN+rVV10", "starting_structure": "a calculated one, made by putting other elements into a structure from the Materials Project or the Crystallography Open Database and relaxing it with the learned potential PET-OMat"}, "ground_state": {"method": "r²SCAN+rVV10", "program": "our DFT code", "energy_above_hull_meV_per_atom": 0, "magnetic_order": "none"}, "notes_on_the_results": {"notes": ["Within 1.5 eV of the Fermi level the density of states, per eV and atom and averaged over about 0.1 eV, is highest (0.84) at −1.30 eV. Within 1.5 eV of the Fermi level it is lowest (0.006) at +0.05 eV."]}, "run_times": {"this_property": ["Our DFT code, r²SCAN+rVV10 single point with density of states (12 atoms, 200 k-points, 1,080-point k-mesh for the density of states): 54 s on 16 vCPUs (AMD EPYC)."]}}